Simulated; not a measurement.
{"formula": "Y2ScN3", "space_group": "P-3m1", "property": "point defect", "of": {"defect": "interstitial Y"}, "method": {"name": "HSE06 supercell at one k-point, with the atoms held where r²SCAN left them after a search in PBEsol, and corrected for its size", "program": "VASP 6.6.1, with our DFT code for the band gap and the permittivities, and pydefect 0.10.1 for the correction", "known_error": "This sort of defect wasn't checked systematically, but donors' levels deeper than 0.1 eV were 0.3 eV from measured ones on average, and anion vacancies' 0.5 eV."}, "notes": ["Charges from +3 to +1 were calculated, in a supercell of 54 atoms whose images lie 10.1 Å apart. There, at one mean-value k-point, away from Γ, VASP relaxed six defect structures with PBEsol, and then, with r²SCAN, the best at each charge that the defect held. A relaxation stops, often at its first step in the second functional, once it is predicted to gain under 4 meV more in the first or 8 meV in the second, and that gain is counted. One that runs out of steps may have up to 50 meV left. The size correction (after Kumagai and Oba) uses a static permittivity of 67 to 70 by axis.", "Only its likeliest places were calculated, so a lower one may have been missed. Only the nearest neighbours are listed, so longer bonds may be left out.", "A shallow level's depth isn't the hybrid's own, since the model takes its mass and permittivity from the study in r²SCAN."], "caution": "Some of these results are doubtful; see the notes after them.", "structure": {"cell": {"a": 3.373, "c": 8.256}, "sites": [["Y", "2d", "1/3", "2/3", 0.3266], ["Sc", "1a", 0, 0, 0], ["N", "1b", 0, 0, 0.5], ["N", "2d", "1/3", "2/3", 0.8458]], "relaxed_in": "r²SCAN", "starting_structure": "a calculated one from the Open Quantum Materials Database"}, "values": {"host_band_gap_eV": 0.99, "stable_charges": [3, 2, 1, 0], "further_charges_may_be_stable": true, "transition_levels": [{"charges": "+3/+2", "above_valence_band_eV": 0.99, "below_conduction_band_eV": 0.0, "kind": "shallow donor"}, {"charges": "+2/+1", "above_valence_band_eV": 0.99, "below_conduction_band_eV": 0.0, "kind": "shallow donor"}, {"charges": "+1/0", "above_valence_band_eV": 0.99, "below_conduction_band_eV": 0.0, "kind": "shallow donor"}]}, "ground_state": {"method": "r²SCAN", "program": "our DFT code", "energy_above_hull_meV_per_atom": 51, "magnetic_order": "none"}, "notes_on_the_results": {"notes": ["VASP then ran HSE06 on two of the defect's structures and on the perfect cell, with the atoms held. Those are the states that were stable in r²SCAN or might become so, and the hybrid hasn't tested any other charge. The valence-band top is the perfect cell's highest level, moved by r²SCAN's step from its k-point to the true top, and the gap of 1.0 eV is HSE06's by our DFT code.", "As the Fermi level rises through the gap, the defect's charge goes from +3 to +2, then +1, then 0. (+3/+2) is shallow: no deeper state of its electron was found, and a hydrogen-like model with a calculated band mass of 0.24 free-electron masses binds it by under 0.01 eV. (+2/+1) is shallow: no deeper state of its electron was found, and a hydrogen-like model with a calculated band mass of 0.24 free-electron masses binds it by under 0.01 eV. (+1/0) is shallow: no supercell had that charge, and a hydrogen-like model with a calculated band mass of 0.24 free-electron masses binds it by under 0.01 eV. No negative state was found to be stable in the gap.", "Counting from the valence-band top, the study from r²SCAN's energies, in the same gap, has (+3/+2) shallow, under 0.01 eV from the conduction-band bottom by a hydrogen-like model; (+2/+1) shallow, under 0.01 eV from the conduction-band bottom by a hydrogen-like model; (+1/0) shallow, under 0.01 eV from the conduction-band bottom by a hydrogen-like model.", "At a charge of +3, it has 4 N at 2.07 to 2.16 Å.", "In HSE06 some of the charge is in a band at a charge of +2, so that state is left out.", "No run was made at a charge of 0, so a deeper state there isn't ruled out. No run was made at a negative charge, since the search stops where PBEsol shows no level of the defect's own for more electrons, so such a state isn't ruled out.", "These further numbers aren't settled. A state at a charge of +2 isn't counted, since some of the charge is in a band. If it is counted, then by HSE06's own states, at +3 and +2, (+3/+2) lies 0.82 eV inside the conduction band. The energy of so spread an electron depends on the cell. At its one k-point, the perfect crystal's lowest empty level lies 1.36 eV above the conduction-band bottom, and the electron gains up to 0.18 eV by exchange with itself.", "The remaining notes are on the crystal's structure and ground state.", "In r²SCAN, a gap as narrow as this crystal's is often half the real one, or less."]}, "run_times": {"this_property": ["Our DFT code, r²SCAN single point (6 atoms, 144 k-points): 4 s on 4 vCPUs (Intel Xeon 6975P-C).", "Our DFT code, HSE06 single point with band energies (6 atoms, 243 k-points, bands at 1 k-point): 21 s on 16 vCPUs (AMD EPYC).", "Our DFT code, r²SCAN single point with band energies (6 atoms, 243 k-points, bands at 4 k-points): 7 s on 4 vCPUs (Intel Xeon Platinum 8488C).", "Our DFT code, r²SCAN DFPT Γ-point phonons, permittivity and Born charges with their ground state (6 atoms, 243 k-points, 1,125-point k-mesh for the density and further k-points of its own for the field's response): 87 s on 4 vCPUs (AMD EPYC 9R45).", "pydefect, finite-size charge corrections, 9 runs: 2 s each on 4 vCPUs, summing to 18 s.", "Its runs, timed or not, include those on the perfect crystal, and the semilocal search for the defect's structures."]}}